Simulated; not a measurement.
{"material": "amorphous Co₅₆Al₁₉W₁₄Zr₁₁", "nominal_atomic_percent": {"Al": 19.0, "Co": 56.0, "W": 14.0, "Zr": 11.0}, "how_its_cells_were_made": "The learned potential PET-OMat-S 1.0 cooled 4 melts of about 100 atoms (starting temperature 2300 to 2600 K) at 25 to 29 K/ps, with its pressure corrected to DFT's, to 45% of their starting temperature, and then to 300 K in a few ps. VASP, in r²SCAN at one k-point, with collinear spin from a ferromagnetic start, then relaxed each glass's atoms and volume at 0 K. So fast a quench leaves more disorder than a real glass has, and the composition may really crystallise or unmix.", "cell": "Number 2 of 4. One cell's values scatter about the glass's.", "atoms_in_the_cell": {"Al": 19, "Co": 57, "W": 14, "Zr": 11}, "structure": {"method": "A learned potential's quench, relaxed in r²SCAN by VASP.", "cubic_cell_side_angstrom": 11.017, "positions_angstrom": {"Al": [[4.64, 7.33, 8.03], [9.35, 7.81, 6.84], [6.28, 6.18, 9.92], [7.51, 4.81, 1.07], [6.17, 4.69, 7.05], [1.21, 6.3, 3.3], [1.87, 10.12, 5.65], [4.66, 1.77, 2.65], [8.54, 0.42, 4.86], [2.14, 9.56, 1.41], [2.16, 7.46, 9.07], [5.54, 4.19, 2.58], [8.74, 3.32, 7.57], [6.31, 10.12, 5.04], [0.02, 8.5, 4.51], [6.37, 8.5, 0.56], [5.55, 9.8, 7.58], [8.22, 8.05, 2.24], [2.67, 3.76, 3.35]], "Co": [[3.92, 7.87, 1.66], [7.97, 9.9, 6.84], [3.06, 2.58, 9.5], [8.03, 0.07, 9.0], [6.08, 1.52, 4.47], [8.79, 0.93, 0.83], [6.43, 4.09, 4.75], [4.04, 6.61, 10.51], [4.26, 4.91, 8.62], [0.2, 5.01, 10.35], [2.48, 3.7, 7.25], [6.89, 2.41, 0.62], [10.96, 3.89, 6.3], [0.9, 10.71, 3.35], [0.72, 9.27, 10.26], [5.72, 6.36, 1.41], [0.67, 10.92, 7.77], [8.65, 2.77, 5.14], [3.06, 3.01, 1.03], [4.04, 5.64, 6.37], [1.0, 2.45, 0.18], [7.07, 6.19, 3.36], [9.56, 10.27, 2.91], [7.85, 6.26, 8.12], [9.72, 1.65, 3.02], [8.26, 7.01, 0.03], [2.77, 1.42, 4.36], [4.74, 2.78, 7.86], [10.26, 10.09, 6.03], [0.05, 6.25, 5.71], [1.15, 4.47, 1.54], [0.93, 2.15, 2.61], [8.67, 2.24, 9.79], [5.92, 8.42, 3.17], [7.47, 2.44, 2.83], [6.43, 10.62, 10.5], [1.96, 4.87, 5.31], [10.32, 0.52, 9.84], [4.28, 8.57, 5.71], [0.05, 0.22, 1.15], [2.64, 0.81, 1.69], [3.46, 5.38, 1.56], [4.64, 10.2, 1.32], [9.52, 0.97, 7.37], [9.59, 6.75, 3.75], [6.77, 3.87, 9.14], [8.57, 4.36, 3.17], [4.36, 0.5, 8.76], [1.37, 5.63, 7.75], [2.24, 8.37, 3.68], [8.48, 8.84, 4.52], [9.8, 9.66, 8.49], [6.38, 1.71, 9.44], [0.66, 8.49, 7.35], [2.95, 9.6, 7.76], [10.17, 5.39, 7.91], [4.4, 0.35, 6.07]], "W": [[10.05, 5.83, 1.49], [2.45, 4.73, 10.28], [1.68, 7.0, 0.69], [10.82, 8.41, 1.74], [7.48, 8.54, 8.96], [2.24, 7.29, 5.89], [9.05, 9.63, 0.04], [4.63, 1.25, 0.04], [9.83, 3.19, 0.97], [4.3, 3.12, 5.46], [5.0, 4.05, 10.94], [2.65, 1.28, 7.27], [8.89, 4.72, 9.89], [10.82, 4.12, 3.81]], "Zr": [[1.96, 0.37, 10.04], [4.12, 9.2, 10.12], [8.63, 5.3, 5.61], [6.53, 7.41, 5.85], [3.89, 10.23, 3.66], [10.33, 7.34, 9.63], [6.69, 1.45, 6.87], [4.23, 6.37, 3.83], [0.3, 2.85, 8.74], [6.96, 10.81, 2.26], [0.29, 1.55, 5.35]]}}, "density": {"method": "The volume that VASP's r²SCAN gave after the learned potential's quench.", "known_error": "Against 31 measured amorphous metals it was 3% high on average, and its root-mean-square error in a change was 9%.", "g_per_cm3": 9.25}}